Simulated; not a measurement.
{"formula": "K2Tl2HgBr6", "space_group": "C2/m", "property": "band gap", "method": {"name": "HSE06, without phonons or spin–orbit coupling, but for the values that name the coupling", "program": "dft", "known_error": "In our tests on 150 semiconductors to which it gave 1 to 4 eV, HSE06 missed the measured gap by 0.3 eV on average, and was up to about 1 eV too narrow in ionic ones."}, "notes": ["HSE06's band edges were sought on its k-mesh, at points where the ground state's bands lie at or near their edges, and where its own levels pointed to a narrower gap. So a place that symmetry doesn't fix is usually taken from those bands, and is only rough.", "The change that spin–orbit coupling makes to the gap is from HSE06 made self-consistent with it.", "In our tests on five halides of Tl or Pb, HSE06's gap with the coupling was 0.4 to 1.0 eV narrower than the measured one.", "Coordinates of k are in the reciprocal axes of the conventional cell."], "values": {"band_gap_eV": 2.79, "gap_type": "indirect, but nearly direct", "valence_top_at": "near k = (0.6, 0.03, −0.03)", "conduction_bottom_at": "zone-boundary point k = (0, 0, 0.5)", "least_direct_gap_eV": 2.8, "least_direct_gap_at": "near k = (0.59, 0.01, −0.05)", "band_gap_with_spin_orbit_eV": 2.73, "gap_type_with_spin_orbit": "direct, or nearly so", "least_direct_gap_with_spin_orbit_eV": 2.73}, "structure": {"cell": {"a": 8.037, "b": 13.121, "c": 7.807, "beta": 109.48}, "sites": [["K", "4g", 0, 0.3393, 0], ["Tl", "4h", 0, 0.1825, 0.5], ["Hg", "2a", 0, 0, 0], ["Br", "4i", 0.2084, 0, 0.7616], ["Br", "8j", 0.2243, 0.149, 0.2231]], "relaxed_in": "r²SCAN+rVV10", "starting_structure": "a calculated one from the Alexandria database"}, "ground_state": {"method": "r²SCAN+rVV10", "program": "dft", "energy_above_hull_meV_per_atom": 59, "band_gap_eV": 2.23, "band_gap_with_spin_orbit_eV": 2.17, "magnetic_order": "none"}, "run_times": {"this_property": ["HSE06 single point with band energies, 2 runs (11 atoms): 25 s (18 k-points, bands at 3 k-points) and 31 s (3×3×3 k-mesh, bands at 10 k-points) on 16 vCPUs (Intel Xeon).", "HSE06+SOC single point with band energies (11 atoms, 18 k-points, bands at 3 k-points): 2.3 min on 16 vCPUs (Intel Xeon).", "Together these used 52 vCPU-minutes."]}}